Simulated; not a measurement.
{"molecule": "MgF", "what": "The cross section and rate for the ionisation of magnesium monofluoride by electrons, with its polarisability, in the gas", "formula": "FMg", "about": "Each species is calculated as one molecule in vacuum, in its lowest form found. Molecules are chosen to fill series, and some have never been made.", "series": ["The ions of MF, in the gas", "The ions of MgX, in the gas"], "method": {"structure": "The lowest form found of the neutral, a doublet, from starts that the learned potential OrbMol-v2 proposed. It was relaxed in ωB97X-D3(BJ), in PySCF.", "cross_section": "The binary-encounter-Bethe (BEB) model of Kim and Rudd (Phys. Rev. A 50, 3954), a formula with no fitted constant, on the binding and kinetic energies of Hartree–Fock orbitals from PySCF 2.15.1. Those are in def2-TZVP. The level with the largest share (96%) of the orbital that ωB97X-D3(BJ)'s ion lacks is moved to ωB97M-V's vertical ionisation energy, as is any that lies above that, and the others keep Hartree–Fock's energies, which are often too deep. The rates depend strongly on those levels, so they're rougher than the peak. It's the total over all the ions that a collision gives, but leaves out excitation followed by autoionisation. Orbitals of like energies are listed together. Atoms beyond Ne have that basis uncontracted, and SBKJC core potentials, after Huo and Kim (Chem. Phys. Lett. 319, 576). Ionisation from those cores is left out.", "on_G₀W₀'s_levels": "The same sum, on ωB97X-D3(BJ)'s orbitals in that basis, with their binding energies from PySCF's G₀W₀ (density-fitted, by analytic continuation), and with no level moved. Each estimates a band of the photoelectron spectrum, without spin–orbit coupling, though beyond about 20 eV a real band often breaks up into satellites. Levels that DFT puts deeper than 40 eV only keep DFT's energies, and are marked so. A level's make-up is Löwdin's, in the free atoms' orbitals. Each spin has levels of its own, which only roughly stand for the ion's multiplets.", "dipole_and_polarisability": "ωB97M-V without its VV10 term, in PySCF, with all electrons in x2c-TZVPPall and diffuse functions. The polarisability is the electronic part alone, from the dipole in small static fields."}, "checks_against_measurements": ["On 13 measured peak cross sections of main-group molecules (etchants, CO2 and halides of Si, Ga, Ge and Sn), BEB on Hartree–Fock's levels is off by a mean of 1.54 Å² (20.6%), and it misses the limits that were set beforehand (20% in values, 50% in their differences, and 85% of those with the right sign). Its mean signed error is -9.8%, and its largest is 3.71 Å². Its differences between related molecules are 38% off, and 10 of the 11 that are clearly not zero have the right sign. On those 13, BEB on G₀W₀'s levels is off by 22.7%, and misses the limits too. On 7 more (alcohols, oxides of nitrogen and C2H2), which are too few to judge, the two are off by 12.5% and 20.6%, or 16.1% and 19.5% with a rough value for SiMe4.", "The rates, and the cross sections away from the peak, aren't checked.", "On 240 measured photoelectron bands up to 20 eV, of 50 small closed-shell molecules with no metal (matched in order), G₀W₀ is off by a mean of 0.24 eV (1.6%) and at most 1.0 eV, which passes the limit of 3% that was set beforehand. On 58 measured first bands of closed shells, many with heavy atoms, G₀W₀ is off by a mean of 0.15 eV (1.3%) and at most 0.5 eV, which passes the limit of 3% that was set beforehand. Radicals' aren't checked.", "On 16 measured polarisabilities (of hydrides, halides, three metallocenes and OsO4), ωB97M-V is off by a mean of 0.31 Å³ (3.6%), which passes the limit of 6% that was set beforehand, as do its trends. It had no case like this one, so this counts as unchecked."], "vertical_ionisation_energy_eV": {"ωB97M-V": 7.81, "PBE0-D3(BJ)": 8.03, "r²SCAN-D4": 7.94, "B2GP-PLYP-D3(BJ)": 7.95, "CCSD(T)": 7.86}, "Hartree–Fock_orbitals_[binding_eV,kinetic_eV,electrons]": [[7.9, 6.6, 1, "moved to the ionisation energy"], [14.6, 79.1, 4], [15.3, 78.1, 1], [15.6, 78.4, 1], [39.2, 104.9, 2], [712.2, 1013.4, 2]], "BEB_cross_section_Å²": {"8 eV": 0.0469, "10 eV": 0.544, "12 eV": 0.961, "15 eV": 1.43, "20 eV": 2.26, "30 eV": 3.19, "50 eV": 3.76, "70 eV": 3.82, "100 eV": 3.65, "200 eV": 2.91, "500 eV": 1.75, "1000 eV": 1.08}, "its_peak": {"eV": 64, "Å²": 3.82}, "BEB_rate_coefficient_for_Maxwellian_electrons_m³_per_s": {"kT = 2 eV": {"value": 5.1e-16, "with_the_methods'_highest_and_lowest_ionisation_energies": [4.4e-16, 5.1e-16]}, "kT = 3 eV": {"value": 2.5e-15, "with_the_methods'_highest_and_lowest_ionisation_energies": [2.2e-15, 2.5e-15]}, "kT = 5 eV": {"value": 1e-14, "with_the_methods'_highest_and_lowest_ionisation_energies": [9.6e-15, 1e-14]}, "kT = 10 eV": {"value": 3.7e-14, "with_the_methods'_highest_and_lowest_ionisation_energies": [3.5e-14, 3.7e-14]}}, "on_G₀W₀'s_levels": {"G₀W₀_levels_[binding_eV,kinetic_eV,electrons,make-up]": [[8.0, 8.5, 1, "80% Mg 3s"], [12.9, 79.4, 4, "98% F 2p"], [13.7, 78.1, 2, "94% F 2p"], [33.7, 106.0, 2, "97% F 2s"], [670.7, 1012.9, 2, "100% F 1s", "DFT's"]], "BEB_cross_section_Å²": {"10 eV": 0.416, "12 eV": 0.789, "15 eV": 1.42, "20 eV": 2.38, "30 eV": 3.43, "50 eV": 4.12, "70 eV": 4.21, "100 eV": 4.05, "200 eV": 3.24, "500 eV": 1.95, "1000 eV": 1.2}, "its_peak": {"eV": 66, "Å²": 4.22}, "BEB_rate_coefficient_for_Maxwellian_electrons_m³_per_s": {"kT = 2 eV": 4.2e-16, "kT = 3 eV": 2.2e-15, "kT = 5 eV": 1e-14, "kT = 10 eV": 3.9e-14}, "agreement": "Its first level, at 8.05 eV, is 3% above ωB97M-V's vertical ionisation energy. Its peak is 10% above that on Hartree–Fock's levels, and its rate at kT = 3 eV is 11% below theirs."}, "in_ωB97M-V": {"dipole_moment_D": 3.48, "mean_polarisability_Å³": 7.19}, "atoms_in_ωB97X-D3(BJ)_Å": "Mg 0.000 0.000 0.000; F 0.180 0.712 1.611", "run_times": ["ωB97X-D3(BJ) relaxations of a neutral species, with its vibrations, and its single points in four functionals and with spin–orbit coupling, and its ions at that structure, its Hartree–Fock orbitals and its dipole in small fields, in PySCF (2 atoms): 50 s on 4 vCPUs (AMD EPYC).", "ωB97X-D3(BJ) single points of a neutral and its cation, with the neutral's Hartree–Fock orbitals and G0W0 levels, in PySCF (2 atoms): 11 s on 4 vCPUs (AMD EPYC)."]}